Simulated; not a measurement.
{"formula": "Sc2HfN2", "space_group": "R-3m", "property": "surface energy and work function", "of": {"face": "(1 0 -1 1)", "termination": "half a plane of Hf, with Sc at 0.63 Å beneath it as cut"}, "method": {"name": "r²SCAN on a slab", "program": "dft", "known_error": "In our r²SCAN tests on four faces of Fe and Ni, work functions were 0.25 to 1.0 eV too low, and Fe's mean surface energy matched measurement; other magnets' are untested."}, "notes": ["The slab was started in the crystal's magnetic order, and no other was tried at the face.", "The surface stress is rough: in our test on one face of a metal, it went from 0.8 to 1.9 N/m with the mesh and the thickness.", "The cut leaves half of one plane on each side, and a face that ends in a whole plane can have very different values.", "The slab is bare and stoichiometric. A learned potential (PET-OMat) chose its cut and starting positions, from which r²SCAN relaxed it. A reconstruction may have been missed, and no other thickness was tried.", "The values leave out spin–orbit coupling."], "caution": "The crystal's structure or ground state is in some doubt; see the notes after the results.", "values": {"surface_energy_J_per_m2": 2.25, "work_function_eV": 3.44, "tensile_surface_stress_averaged_over_directions_N_per_m": 0.8, "outer_atoms_move_out_from_slab_middle_A": {"Hf": -0.2}}, "structure": {"cell": {"a": 3.211, "c": 23.782}, "sites": [["Sc", "6c", 0, 0, 0.2274], ["Hf", "3a", 0, 0, 0], ["N", "6c", 0, 0, 0.3877]], "relaxed_in": "r²SCAN", "starting_structure": "a calculated one from the Alexandria database", "slab": {"atoms": 40, "thickness_A": 11.0, "surface_cell": {"a": 6.42, "b": 8.14, "gamma": 101.4}}}, "ground_state": {"method": "r²SCAN", "program": "dft", "energy_above_hull_meV_per_atom": 81, "magnetic_order": "antiferromagnetic"}, "notes_on_the_results": {"notes": ["The cut breaks 23.4 Sc–Sc (3.21 to 3.43 Å), 11.7 Hf–Hf (3.21 Å), 11.7 Hf–N (2.26 Å), 11.7 Sc–Hf (3.13 Å) and 7.8 Sc–N (2.22 Å) bonds per nm², for the two new faces together.", "Another cut of this face gives 2.28 J/m².", "The remaining notes are on the crystal's structure and ground state.", "Only some starts reach its moments, and DFT often gives such a metal moments that the real one lacks, so this one's may not be real."]}, "run_times": {"this_property": ["The learned potential PET-OMat, first guess at the structure, which DFT may not use (5 atoms): 18 s on 4 vCPUs (Intel Xeon).", "The learned potential PET-OMat, screening and relaxations of candidate slabs, 3 runs (at most 96 atoms): from 29 s (1 face) to 52 s (14 faces) on 16 vCPUs, summing to 1.9 min.", "r²SCAN relaxation in a fixed cell (10 atoms, 144 k-points, spin-polarised, cell with vacuum, 5 steps): 35 s on 4 vCPUs (AMD EPYC 9R45).", "r²SCAN relaxation in a fixed cell, 3 runs (spin-polarised, cell with vacuum, 6 steps): from 2.6 min (20 atoms, 60 k-points) to 11 min (40 atoms, 30 k-points) on 16 vCPUs (Intel Xeon), summing to 20 min.", "r²SCAN single point, 2 runs (spin-polarised): 59 s (10 atoms, 289 k-points, cell with vacuum) and 4.0 min (5 atoms, 2,601 k-points) on 4 vCPUs (Intel Xeon).", "r²SCAN single point, 6 runs (spin-polarised): from 88 s (5 atoms, 2,856 k-points) to 18 min (40 atoms, 63 k-points, cell with vacuum) on 16 vCPUs (Intel Xeon), summing to 34 min.", "Together these used 15 vCPU-hours.", "These runs were for 4 cuts of its faces together."]}}